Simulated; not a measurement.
{"formula": "C18H18CoN4O6", "space_group": "P-1", "property": "orbital make-up of the electronic states", "method": {"name": "r²SCAN+rVV10, with Löwdin's projections of the states", "program": "our DFT code", "known_error": "In our tests on 61 crystals, our DFT code and VASP agreed within 0.05 eV on a centre and 1 point on a share nine times in ten, but another choice of orbitals often changes a share by 10 to 60% of itself, and typically moves a centre by 0.1 eV, or by 0.3 for an early metal's d and 0.7 for a metal's p."}, "notes": ["Our DFT code projects the states on free atoms' orbitals, made orthogonal by Löwdin's method, and our own script averages over energy, so counts and shares are approximate.", "A shell's centre is the mean energy of the middle 80% of its filled states, over all its element's atoms, and its marks are the means around their 10% and 90% points. Its count includes its share of the bonds, so a formally empty shell has one too.", "Energies are from the valence-band top, and states are counted down to −12 eV. A shell may have gaps between its marks, so its centre is a mean and needn't be a level. Weight in a distant band can pull a mark far out, and the centre too.", "The shares of the highest filled and the lowest empty state are means over any states that are degenerate with them. Those within 0.3 eV can differ, since a flatter band nearby can outweigh that state.", "The rest of the states lies in shells that aren't named, such as most elements' outer s, or in no orbital, as between the atoms. Most metals' empty p shells aren't projected on, so their neighbours' counts and shares take in part of that weight.", "The remaining notes are on the crystal's structure and ground state.", "Without a U, the gap in r²SCAN+rVV10 of a compound with moments on an open d shell can be several times too narrow.", "r²SCAN+rVV10 can choose the wrong magnetic order, or give one to a crystal that really has none."], "caution": "Some of these results are doubtful; see the notes after them.", "values": {"filled_shells": {"N 2p": {"electrons_per_atom": 3.6, "centre_eV": -6.3, "lower_mark_eV": -11.4, "upper_mark_eV": -2.4}, "H 1s": {"electrons_per_atom": 0.6, "centre_eV": -7.32, "lower_mark_eV": -10.6, "upper_mark_eV": -4.4}, "Co 3d": {"electrons_per_atom": 7.2, "centre_eV": -1.81, "lower_mark_eV": -5.1, "upper_mark_eV": -0.1}, "C 2p": {"electrons_per_atom": 2.6, "centre_eV": -5.8, "lower_mark_eV": -9.9, "upper_mark_eV": -1.8}, "O 2p": {"electrons_per_atom": 4.8, "centre_eV": -5.02, "lower_mark_eV": -9.0, "upper_mark_eV": -2.4}}, "shares_within_0.3_eV_of_the_valence_band_top_percent": {"Co 3d": 90, "O 2p": 4, "C 2p": 3, "N 2p": 1, "the rest": 1}, "shares_within_0.3_eV_of_the_conduction_band_bottom_percent": {"C 2p": 61, "O 2p": 23, "Co 3d": 12, "H 1s": 1, "the rest": 3}, "shares_of_the_highest_filled_state_percent": {"Co 3d": 88, "C 2p": 4, "O 2p": 4, "N 2p": 2, "the rest": 1}, "shares_of_the_lowest_empty_state_percent": {"C 2p": 47, "Co 3d": 33, "O 2p": 16, "N 2p": 1, "H 1s": 1, "the rest": 3}, "other_spins_edge_below_the_valence_band_top_eV": 0.34, "other_spins_edge_above_the_conduction_band_bottom_eV": 0.15, "top_and_bottom_have_opposite_spins": false}, "structure": {"cell": {"a": 6.924, "b": 8.491, "c": 8.762, "alpha": 100.28, "beta": 114.08, "gamma": 102.63}, "sites": [["N", "2i", 0.1316, 0.9855, 0.2565], ["N", "2i", 0.2677, 0.0646, 0.5462], ["H", "2i", 0.073, 0.6468, 0.0837], ["H", "2i", 0.1727, 0.4465, 0.2542], ["H", "2i", 0.1775, 0.2336, 0.3963], ["H", "2i", 0.2839, 0.9818, 0.9103], ["H", "2i", 0.3189, 0.1364, 0.6712], ["H", "2i", 0.3195, 0.8428, 1.0048], ["H", "2i", 0.3297, 0.5375, 0.5772], ["H", "2i", 0.3889, 0.8287, 0.7381], ["H", "2i", 0.405, 0.5452, 0.1263], ["Co", "1a", 0, 0, 0], ["C", "2i", 0.1399, 0.6853, 0.2249], ["C", "2i", 0.1712, 0.8492, 0.3156], ["C", "2i", 0.1908, 0.1096, 0.3979], ["C", "2i", 0.1959, 0.5747, 0.3218], ["C", "2i", 0.2579, 0.8981, 0.4992], ["C", "2i", 0.2842, 0.6261, 0.5049], ["C", "2i", 0.3176, 0.7888, 0.597], ["C", "2i", 0.3515, 0.2809, 1.0027], ["C", "2i", 0.4417, 0.4658, 0.0373], ["O", "2i", 0.2035, 0.8824, 0.9305], ["O", "2i", 0.233, 0.2349, 0.0743], ["O", "2i", 0.3966, 0.1801, 0.9057]], "relaxed_in": "r²SCAN+rVV10", "starting_structure": "a measured one from the Crystallography Open Database"}, "ground_state": {"method": "r²SCAN+rVV10", "program": "our DFT code", "energy_above_hull_meV_per_atom": 161, "magnetic_order": "ferromagnetic", "kind_of_order_is_decided_in_this_method": false}, "notes_on_the_results": {"notes": ["What a shell has below the lowest energy that is counted, as in the 2s bands of N, O and F, is left out, so its count can be short. That limit may run through a band here, so the marks and centres of N 2p and H 1s may depend on it.", "The remaining notes are on the crystal's structure and ground state.", "The magnetic order is undecided, since the lowest states are too close to rank with confidence."]}, "run_times": {"this_property": ["Our DFT code, r²SCAN+rVV10 single point with density of states (47 atoms, 4×4×4 k-mesh, 504-point k-mesh for the density of states, spin-polarised): 5.5 min on 16 vCPUs (AMD EPYC)."]}}